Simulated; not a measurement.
{"formula": "K4AuBrCl2", "space_group": "P2/m", "property": "relaxed structure and formation energy", "method": {"name": "r²SCAN+rVV10", "program": "our DFT code"}, "notes": ["A learned potential took the relaxation's first steps, and DFT finished it. No distortion of lower symmetry was looked for, except any that an order of spins or orbitals brings, so the crystal may be unstable against one.", "The values with spin–orbit coupling rest on a further run, with no atom moved. All the others leave it out. In our tests on six compounds, our DFT code and VASP differed by 0.01 eV per atom on average in the coupling's effect on the formation energy.", "The hull is built from a list of measured and predicted phases of these elements, in the same method. Most of those were relaxed by a learned potential and then loosely by DFT, which in a few left the potential's cell as it was.", "In our tests the cohesive energies of 22 transition metals missed by 0.4 eV per atom on average, and a compound carries its elements' errors in proportion.", "A label such as K1 counts that element's sites, in the structure's order.", "The formation energy is relative to bcc K, fcc Au, solid Br₂ and Cl₂ molecules.", "Our list of phases has no other structure of this formula, so none was compared.", "In our tests on compounds of Rh, Ir, Pd, Pt or Au with oxygen or a halogen, the gap in r²SCAN+rVV10 was typically 30 to 50% narrower than HSE06's, which may itself be too wide.", "With spin–orbit coupling a gap in r²SCAN+rVV10 is usually too narrow, so it needn't be nearer the real one than the gap without."], "values": {"formation_energy_eV_per_atom": -1.666, "energy_above_hull_meV_per_atom": 41, "cohesive_energy_eV_per_atom": 3.12, "band_gap_eV": 3.49, "gap_is_direct": true, "least_direct_gap_eV": 3.49, "density_g_per_cm3": 3.2, "volume_Å3_per_atom": 32.72, "magnetic_order": "none", "formation_energy_with_spin_orbit_eV_per_atom": -1.647, "band_gap_with_spin_orbit_eV": 3.37, "least_direct_gap_with_spin_orbit_eV": 3.37, "dimensions_of_bonding": 3, "is_polar": false, "nearest_neighbours_Å": {"K–Cl": 3.13, "K–Br": 3.25, "K–Au": 3.27}, "neighbours": {"K1": "3 Cl (1 at 3.13 and 2 at 3.14 Å), 2 Br at 3.25 Å and 1 Au at 3.27 Å", "K2": "3 Cl (2 at 3.13 and 1 at 3.15 Å), 1 Br at 3.26 Å and 2 Au at 3.27 Å [KCl₃Br, with angles of 91, 92 and 176°]", "Au": "6 K at 3.27 Å [octahedron, angles 87 to 93°]", "Br": "6 K (4 at 3.25 and 2 at 3.26 Å)", "Cl1": "6 K (4 at 3.14 and 2 at 3.15 Å)", "Cl2": "6 K at 3.13 Å"}, "lowest_mixture_of_other_formulas": [{"formula": "KCl", "space_group": "Fm-3m", "share_of_atoms": 0.5, "formation_energy_eV_per_atom": -2.288, "structure_is_from": "the Materials Project"}, {"formula": "KBr", "space_group": "Fm-3m", "share_of_atoms": 0.25, "formation_energy_eV_per_atom": -1.979, "structure_is_from": "the Materials Project"}, {"formula": "K3Au2", "space_group": "C2/c", "share_of_atoms": 0.125, "formation_energy_eV_per_atom": -0.233, "structure_is_from": "our own calculations"}, {"formula": "K2Au3", "space_group": "Immm", "share_of_atoms": 0.125, "formation_energy_eV_per_atom": -0.31, "structure_is_from": "the Materials Project"}], "energy_above_that_mixture_meV_per_atom": 41}, "structure": {"cell": {"a": 7.826, "b": 4.493, "c": 7.88, "beta": 109.15}, "sites": [["K", "2m", 0.2468, 0, 0.7365], ["K", "2n", 0.2569, 0.5, 0.2653], ["Au", "1a", 0, 0, 0], ["Br", "1e", 0.5, 0.5, 0], ["Cl", "1f", 0, 0.5, 0.5], ["Cl", "1g", 0.5, 0, 0.5]], "relaxed_in": "r²SCAN+rVV10", "before_relaxation": {"source": "a calculated one from the Alexandria database", "space_group": "P2/m", "cell": {"a": 8.033, "b": 4.616, "c": 8.09, "beta": 109.21}, "sites": [["K", "2m", 0.248, 0, 0.7366], ["K", "2n", 0.2582, 0.5, 0.2664], ["Au", "1a", 0, 0, 0], ["Br", "1e", 0.5, 0.5, 0], ["Cl", "1f", 0, 0.5, 0.5], ["Cl", "1g", 0.5, 0, 0.5]]}}, "notes_on_the_results": {"notes": ["No moments survive from a start with parallel spins.", "The band gap is direct, at the zone-boundary point k = (0, 0.5, 0). Here k is in the reciprocal axes of the conventional cell."], "on_the_method": {"known_error": "On compounds with a large volume per atom in our tests, it missed measured formation enthalpies by 0.06 eV per atom and volumes by 1.7% on average. Its competing phases and elements may have used any of our builds. Put on one zero, their energies agreed within 0.13 meV per atom in nine of ten, but about one magnetic run in fifty ended in another state."}}, "run_times": {"relaxation_and_ground_state": ["The learned potential PET-MAD, first guess at the structure, which DFT may not use (8 atoms): 16 s on 4 vCPUs (AMD EPYC).", "Our DFT code, r²SCAN+rVV10 single point, 3 runs (8 atoms): from 12 s (32 k-points, spin-polarised) to 19 s (32 k-points) on 4 vCPUs (Intel Xeon), summing to 46 s.", "Our DFT code, r²SCAN+rVV10 relaxation (8 atoms, 32 k-points, 5 steps): 15 s on 4 vCPUs (Intel Xeon).", "Our DFT code, r²SCAN+rVV10 single point with band energies (8 atoms, 32 k-points, bands at 94 k-points): 7 s on 16 vCPUs (Intel Xeon).", "Our DFT code, r²SCAN+rVV10 single point with band energies (8 atoms, 32 k-points, bands at 24 k-points): 14 s on 4 vCPUs (Intel Xeon).", "Our DFT code, r²SCAN+rVV10+SOC single point with band energies, 2 runs (8 atoms, 32 k-points): 5 s (bands at 12 k-points) and 10 s (with a search for the band edges over many further k-points) on 16 vCPUs (Intel Xeon).", "Together these used 12 vCPU-minutes."]}}